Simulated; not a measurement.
{"material": "amorphous SiO₂/largely crystalline HfO₂ with an oxide layer of 50% Nd and 50% W", "family": "dipole layers between amorphous silica and largely crystalline hafnia", "design": {"dopant": "W", "codopant": "Nd", "share": 50}, "added_cations_1e14_per_cm2": {"Nd": 3.63, "W": 3.63}, "method": "Learned potentials made this structure. NEP89 quenched the two films, and PET-MAD relaxed them, and then, with every mass set to 25 u, melted the middle of the stack at 5000 K, held it at 3200 K for 4.5 ps, cooled it to 1400 K in 9 ps and then to 100 K, and relaxed it. r²SCAN in our DFT code at 500 eV (PAW, Γ point, dipole correction) then relaxed it for up to 12 steps, towards 0.12 eV/Å. Atoms tagged 0 stayed where the potentials put them, and those tagged 2 moved as one body. The undoped stacks' and crystalline oxides' values were calculated beforehand in our DFT code, with the same PAW files. A threshold shift is the vacuum step of a blank, which is the same stack with a layer of HfO₂, less this stack's. The learned potential is poor for open 4f shells, so it melted La in place of Nd, and only the DFT relaxation tells the two apart. There Nd is trivalent, with its 4f electrons held in the core, so their levels are left out of the gap.", "check_against_measurements": "This method missed its check: for six elements, differences between mean shifts were 0.32 V off, where 0.25 was allowed and predicting no change gives 0.44. That supports a large change's direction, and not its size. The other quantities are unchecked. No measured shift was compared for Nd. No measured shift was compared for W.", "limits": "There is no silicon channel, gate metal or fixed charge, and the layer was put at the interface by hand. The potentials have no explicit long-range electrostatics. PET-MAD's energies favour large dipoles more than r²SCAN's do, so it probably exaggerates differences between layers. The slab's free faces can set its gap. The melt's height is fixed by an assumed volume for each oxide, which the added thickness mostly repeats.", "note": "This is one small glass. Its step scatters from glass to glass by 0.6 to 1.2 V, depending on the layer, so only the mean of many is a prediction. A state's shares are as our DFT code divides it among the atoms, and another division would give other shares.", "caution": "Some of these results are doubtful; see the notes after them.", "zero_of_the_shifts": "The blank only adds HfO₂ to HfO₂, which should shift nothing, yet its vacuum step lies 0.26 ± 0.05 V from that of the stack with no layer, for an unknown cause. So the zero of these shifts is unsure by about that much, and those from the blank were mostly more negative than the measured ones.", "threshold_shift_of_all_cells_V": {"mean": -0.322, "standard_error": 0.081, "cells": 128, "mean_from_the_stack_with_no_layer": -0.058}, "r2SCAN": {"vacuum_step_hafnia_less_silica_eV": -1.431, "slab_gap_eV": 3.279, "highest_filled_state_shares": {"O": 0.95, "Si": 0.03, "Hf": 0.01, "W": 0.0, "Nd": 0.01}, "lowest_empty_state_shares": {"O": 0.38, "Si": 0.01, "Hf": 0.02, "W": 0.57, "Nd": 0.03}, "threshold_shift_V": -0.954, "largest_force_left_eV_per_angstrom": 0.097, "dopants": {"Nd": {"effective_coordination_number": 5.39, "oxygen_bond_angstrom": 2.382, "share_of_its_oxygens_on_Si": 0.4, "share_of_its_oxygens_on_Hf": 0.35}, "W": {"effective_coordination_number": 4.22, "oxygen_bond_angstrom": 1.811, "share_of_its_oxygens_on_Si": 0.12, "share_of_its_oxygens_on_Hf": 0.38}}, "Si_O_Si_bridges": 44, "oxygens_on_one_Si": 8, "O_O_bonds": 0}, "structure_from_the_learned_potentials": {"cell_angstrom": [10.5, 10.5, 30.0], "elements": "O Si Si Si O O O Si O O O Si Si O Si O Si Si Si O Si O O Si O O O Si Si O O O O O Si O O Si O O Si O O O O Si O O Si O O O O Si O Si O O O Si Si O O Si O O O O O O O O Hf O O Hf O O O O Hf O O Hf Hf O Hf O O O Hf O Hf O O O O O Hf O Hf O O O Hf O O Hf O O Hf Hf O O Hf O O O O Hf Hf O O O O Hf O Hf O O Hf O O O Hf O O O Hf O Hf O O Hf O O O O W Nd O O O Nd O O O Nd O Nd W O W O O O O O W O", "tags": "11100011111001000110111001011001110001011000001100101011000001110010000121212211121221122211111221212111221211112122221122111122221211222222112111111111111111111111111111", "positions_angstrom": [[1.028, 2.261, 17.174], [2.129, 4.591, 13.548], [6.341, 7.464, 9.094], [1.159, 3.825, 5.901], [6.919, 7.622, 5.917], [6.469, 1.469, 6.138], [10.107, 4.101, 9.812], [9.018, 3.468, 10.847], [0.012, 0.055, 12.56], [7.71, 0.118, 11.046], [3.812, 9.108, 15.174], [8.874, 3.632, 6.227], [10.361, 4.846, 8.402], [4.473, 2.378, 11.819], [3.841, 4.795, 5.705], [1.033, 4.197, 7.488], [7.846, 0.888, 6.816], [7.266, 1.096, 9.869], [4.719, 10.075, 9.785], [4.77, 3.497, 5.306], [7.045, 5.714, 11.622], [10.318, 0.999, 10.154], [10.186, 8.017, 12.305], [8.081, 8.376, 6.801], [1.217, 0.791, 8.138], [5.771, 4.741, 11.746], [1.856, 8.238, 7.319], [3.441, 1.161, 12.025], [0.647, 10.36, 9.36], [8.982, 2.022, 6.52], [10.392, 9.069, 8.771], [3.341, 4.6, 12.474], [5.489, 8.626, 9.878], [8.379, 4.73, 11.666], [2.26, 1.358, 7.035], [3.602, 4.779, 7.304], [3.718, 9.927, 8.528], [0.314, 1.392, 11.661], [2.317, 4.683, 5.113], [7.799, 2.623, 10.188], [4.398, 3.95, 11.438], [7.567, 8.204, 8.36], [1.594, 2.268, 5.886], [10.159, 4.002, 5.275], [4.715, 6.122, 5.383], [6.066, 3.047, 6.189], [1.677, 10.475, 15.284], [5.657, 0.888, 9.644], [0.318, 7.854, 7.794], [0.245, 6.421, 8.568], [1.39, 9.55, 10.616], [8.157, 9.908, 6.26], [1.914, 1.69, 11.695], [4.162, 3.597, 8.247], [9.837, 2.63, 11.994], [2.691, 9.891, 14.225], [7.372, 3.883, 5.665], [3.384, 2.216, 7.848], [7.768, 0.681, 8.401], [3.17, 9.232, 7.152], [5.41, 7.195, 6.393], [4.061, 4.007, 9.825], [6.924, 6.448, 10.186], [0.813, 9.146, 12.106], [5.585, 6.609, 7.908], [2.811, 0.039, 6.259], [3.866, 10.393, 11.111], [9.612, 7.793, 6.674], [8.996, 4.578, 7.549], [4.389, 8.449, 6.461], [5.712, 3.369, 7.761], [0.843, 5.034, 12.701], [4.216, 0.014, 24.459], [1.779, 1.777, 21.191], [5.689, 0.015, 23.074], [3.086, 0.034, 20.759], [2.924, 8.771, 24.831], [8.209, 7.013, 22.879], [9.574, 8.953, 20.526], [7.055, 8.738, 21.222], [0.667, 2.02, 19.381], [8.212, 3.514, 22.88], [9.049, 9.861, 14.898], [4.217, 3.514, 24.461], [6.801, 5.267, 23.365], [10.15, 7.374, 15.611], [0.564, 5.244, 19.562], [5.684, 7.015, 23.071], [0.118, 1.764, 24.882], [0.117, 8.766, 24.884], [5.754, 1.764, 19.546], [1.825, 5.281, 21.256], [8.455, 3.519, 20.701], [7.071, 1.772, 21.231], [9.868, 3.608, 19.155], [2.963, 0.015, 22.873], [5.364, 8.763, 24.887], [4.343, 8.776, 20.924], [9.468, 3.514, 24.462], [9.938, 6.933, 19.1], [1.55, 5.269, 23.36], [1.234, 5.083, 17.362], [1.86, 3.156, 14.366], [1.805, 8.743, 21.064], [1.554, 1.766, 23.358], [0.433, 7.018, 23.069], [9.584, 5.293, 20.996], [6.804, 1.764, 23.367], [1.917, 3.572, 19.379], [9.548, 1.548, 20.518], [5.729, 8.747, 19.441], [8.501, 7.064, 20.67], [5.688, 3.515, 23.074], [4.531, 6.959, 19.094], [1.553, 8.767, 23.357], [0.438, 0.016, 23.068], [0.115, 5.266, 24.884], [5.362, 5.266, 24.887], [7.104, 5.261, 21.18], [3.286, 3.531, 20.823], [9.466, 7.015, 24.461], [8.215, 0.008, 22.881], [2.054, 8.638, 17.562], [1.946, 6.817, 19.257], [4.398, 5.288, 21.022], [8.29, 10.47, 20.798], [2.961, 3.517, 22.877], [9.471, 0.012, 24.46], [8.175, 5.267, 24.835], [8.178, 1.767, 24.836], [0.742, 8.565, 19.18], [2.921, 5.271, 24.83], [5.646, 5.058, 17.399], [7.075, 3.487, 19.286], [6.802, 8.765, 23.364], [2.957, 7.024, 22.875], [0.436, 3.517, 23.069], [2.925, 1.768, 24.83], [4.214, 7.017, 24.46], [5.365, 1.764, 24.887], [3.256, 6.993, 20.787], [4.331, 1.738, 21.048], [8.175, 8.764, 24.837], [5.836, 5.263, 19.519], [5.556, 1.843, 17.388], [6.974, 10.481, 19.272], [5.142, 6.815, 15.336], [9.862, 9.438, 17.715], [1.19, 3.74, 16.081], [3.036, 6.654, 17.005], [1.581, 0.153, 19.198], [3.329, 3.504, 16.564], [7.048, 7.066, 19.273], [8.077, 9.209, 12.65], [7.453, 6.787, 12.751], [6.321, 9.332, 14.219], [3.525, 0.603, 13.531], [9.682, 5.93, 13.671], [4.372, 0.097, 19.17], [2.942, 0.212, 17.136], [5.604, 8.46, 15.6], [2.184, 5.47, 14.953], [9.186, 8.723, 16.213], [10.098, 4.125, 15.456], [7.474, 8.125, 16.314], [4.601, 3.51, 19.242], [5.714, 3.466, 15.077], [2.075, 8.901, 13.094], [5.113, 3.471, 16.677], [5.226, 8.953, 17.332]]}, "structure_after_r2SCAN": {"cell_angstrom": [10.5, 10.5, 30.0], "elements": "O Si Si Si O O O Si O O O Si Si O Si O Si Si Si O Si O O Si O O O Si Si O O O O O Si O O Si O O Si O O O O Si O O Si O O O O Si O Si O O O Si Si O O Si O O O O O O O O Hf O O Hf O O O O Hf O O Hf Hf O Hf O O O Hf O Hf O O O O O Hf O Hf O O O Hf O O Hf O O Hf Hf O O Hf O O O O Hf Hf O O O O Hf O Hf O O Hf O O O Hf O O O Hf O Hf O O Hf O O O O W Nd O O O Nd O O O Nd O Nd W O W O O O O O W O", "tags": "11100011111001000110111001011001110001011000001100101011000001110010000121212211121221122211111221212111221211112122221122111122221211222222112111111111111111111111111111", "positions_angstrom": [[0.739, 2.316, 16.987], [2.027, 4.668, 13.422], [6.332, 7.475, 9.086], [1.159, 3.825, 5.901], [6.919, 7.622, 5.917], [6.469, 1.469, 6.138], [10.099, 4.095, 9.803], [9.0, 3.485, 10.835], [-0.033, 0.094, 12.534], [7.676, 0.121, 11.038], [3.664, 9.194, 15.114], [8.874, 3.632, 6.227], [10.361, 4.846, 8.402], [4.45, 2.411, 11.8], [3.841, 4.795, 5.705], [1.033, 4.197, 7.488], [7.846, 0.888, 6.816], [7.255, 1.106, 9.864], [4.72, 10.09, 9.777], [4.77, 3.497, 5.306], [7.029, 5.737, 11.606], [10.272, 1.008, 10.123], [10.082, 8.07, 12.277], [8.081, 8.376, 6.801], [1.217, 0.791, 8.138], [5.757, 4.769, 11.76], [1.856, 8.238, 7.319], [3.401, 1.204, 11.968], [0.623, 10.374, 9.349], [8.982, 2.022, 6.52], [10.392, 9.069, 8.771], [3.313, 4.652, 12.438], [5.488, 8.637, 9.87], [8.364, 4.757, 11.65], [2.26, 1.358, 7.035], [3.602, 4.779, 7.304], [3.718, 9.927, 8.528], [0.28, 1.417, 11.623], [2.317, 4.683, 5.113], [7.778, 2.638, 10.186], [4.382, 3.984, 11.431], [7.567, 8.204, 8.36], [1.594, 2.268, 5.886], [10.159, 4.002, 5.275], [4.715, 6.122, 5.383], [6.066, 3.047, 6.189], [1.529, 10.57, 15.196], [5.646, 0.907, 9.621], [0.318, 7.854, 7.794], [0.245, 6.421, 8.568], [1.359, 9.573, 10.611], [8.157, 9.908, 6.26], [1.881, 1.723, 11.601], [4.162, 3.597, 8.247], [9.811, 2.65, 11.979], [2.555, 9.979, 14.16], [7.372, 3.883, 5.665], [3.384, 2.216, 7.848], [7.768, 0.681, 8.401], [3.17, 9.232, 7.152], [5.41, 7.195, 6.393], [4.062, 4.032, 9.814], [6.911, 6.449, 10.166], [0.733, 9.177, 12.078], [5.585, 6.609, 7.908], [2.811, 0.039, 6.259], [3.856, 10.418, 11.092], [9.612, 7.793, 6.674], [8.996, 4.578, 7.549], [4.389, 8.449, 6.461], [5.712, 3.369, 7.761], [0.795, 5.113, 12.512], [3.986, 0.012, 24.288], [1.54, 1.776, 21.012], [5.459, 0.013, 22.903], [2.852, 0.043, 20.605], [2.694, 8.77, 24.66], [7.979, 7.011, 22.708], [9.352, 8.952, 20.372], [6.83, 8.742, 21.053], [0.434, 2.014, 19.173], [7.982, 3.512, 22.709], [8.836, 9.94, 14.804], [3.987, 3.512, 24.29], [6.571, 5.265, 23.194], [9.878, 7.417, 15.455], [0.328, 5.243, 19.385], [5.454, 7.014, 22.9], [-0.112, 1.762, 24.711], [-0.113, 8.764, 24.713], [5.519, 1.754, 19.397], [1.595, 5.274, 21.084], [8.224, 3.512, 20.522], [6.847, 1.771, 21.062], [9.636, 3.608, 18.993], [2.733, 0.013, 22.702], [5.134, 8.761, 24.716], [4.113, 8.758, 20.775], [9.238, 3.512, 24.291], [9.715, 6.947, 18.937], [1.32, 5.267, 23.188], [0.997, 5.127, 17.202], [1.728, 3.23, 14.226], [1.574, 8.749, 20.892], [1.324, 1.764, 23.187], [0.203, 7.016, 22.898], [9.351, 5.296, 20.819], [6.574, 1.762, 23.196], [1.68, 3.564, 19.202], [9.319, 1.535, 20.313], [5.51, 8.749, 19.304], [8.278, 7.068, 20.503], [5.458, 3.514, 22.903], [4.303, 6.951, 18.917], [1.323, 8.765, 23.186], [0.208, 0.014, 22.897], [-0.115, 5.264, 24.713], [5.132, 5.264, 24.716], [6.876, 5.247, 21.006], [3.044, 3.532, 20.652], [9.236, 7.013, 24.29], [7.985, 0.006, 22.71], [1.827, 8.597, 17.395], [1.725, 6.804, 19.093], [4.172, 5.287, 20.855], [8.073, 10.471, 20.629], [2.731, 3.515, 22.706], [9.241, 0.01, 24.289], [7.945, 5.265, 24.664], [7.948, 1.765, 24.665], [0.528, 8.56, 19.026], [2.691, 5.269, 24.659], [5.443, 5.043, 17.244], [6.848, 3.472, 19.108], [6.572, 8.763, 23.193], [2.727, 7.022, 22.704], [0.206, 3.515, 22.898], [2.695, 1.766, 24.659], [3.984, 7.015, 24.288], [5.135, 1.762, 24.716], [3.031, 6.983, 20.621], [4.101, 1.749, 20.899], [7.945, 8.762, 24.666], [5.609, 5.262, 19.354], [5.228, 1.798, 17.245], [6.755, 10.482, 19.108], [4.9, 6.837, 15.277], [9.654, 9.479, 17.608], [0.989, 3.778, 15.916], [2.817, 6.622, 16.892], [1.407, 0.163, 18.999], [3.06, 3.595, 16.481], [6.824, 7.06, 19.117], [8.015, 9.227, 12.64], [7.451, 6.826, 12.72], [6.155, 9.247, 14.069], [3.421, 0.665, 13.477], [9.632, 5.977, 13.549], [4.168, 0.083, 19.067], [2.822, 0.086, 17.048], [5.42, 8.472, 15.496], [2.005, 5.548, 14.829], [8.968, 8.78, 16.103], [9.926, 4.203, 15.217], [7.256, 8.19, 16.258], [4.366, 3.506, 19.075], [5.4, 3.421, 14.946], [1.982, 8.921, 13.072], [4.843, 3.462, 16.559], [5.007, 9.011, 17.22]]}, "notes_on_the_results": {"known_limit": "Where our DFT code holds a lanthanide's 4f shell in the core, it uses pslibrary's PAW files with an added f projector. That projector was set by agreement with VASP, so a repeat in VASP isn't wholly independent. "}, "run_times": ["melt and quench of 2 cells with the learned potential PET-MAD, 64 runs (170 atoms): 2,180 to 5,684 s each on 4 vCPUs (AMD EPYC, Intel Xeon).", "r²SCAN relaxation in our DFT code, 128 runs (170 atoms): 143 to 1,262 s each on 16 vCPUs (AMD EPYC, Intel Xeon).", "HSE06 single point in our DFT code, 4 runs (170 atoms): 430 to 771 s each on 16 vCPUs (AMD EPYC, Intel Xeon)."]}